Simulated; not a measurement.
{"formula": "Mo2Co21B6", "space_group": "Fm-3m", "property": "electric field gradients and quadrupole couplings", "method": {"name": "r²SCAN", "program": "dft", "known_error": "In our tests on 74 crystals, none a known magnet or with a U, 83 quadrupole couplings lay typically 10% from the measured ones, but small ones can be far off, and in four salts with nearly degenerate d orbitals Fe's Mössbauer splittings were mostly 1.6 to 3 times too large."}, "notes": ["The gradients are for atoms at rest. Vzz is the tensor's principal value of largest size. A coupling is the size of eQVzz/h, for the isotope's tabulated quadrupole moment Q (Stone, IAEA, INDC(NDS)-0833, 2021). A site's number counts its element's sites in the structure's order.", "The gradients are those of the magnetic state, whose order, uneven filling of the orbitals or slight distortion can give a site a gradient or an asymmetry that the structure's symmetry forbids. Where it makes a site's atoms differ, the largest is given. An NQR line leaves out the hyperfine field of that order, which would split it.", "The remaining notes are on the crystal's structure and ground state.", "r²SCAN puts the magnetic metals Cr, Fe and Co too low in energy beside many of their compounds, so one that has been made can seem unstable, most of all where that element is among its competing phases.", "r²SCAN can give a metal moments that are too large, or that the real one lacks, and can choose the wrong order."], "caution": "Some of these results are doubtful; see the notes after them.", "values": {"sites": {"Mo": {"Vzz_1e21_V_per_m2": 0.0}, "Co1": {"Vzz_1e21_V_per_m2": 0.0}, "Co2": {"Vzz_1e21_V_per_m2": 4.26, "asymmetry": 0.0, "isotope": "59Co", "quadrupole_coupling_size_MHz": 43.3, "highest_NQR_line_MHz": 9.27}, "Co3": {"Vzz_1e21_V_per_m2": 4.24, "asymmetry": 0.47, "isotope": "59Co", "quadrupole_coupling_size_MHz": 43.1, "highest_NQR_line_MHz": 9.01}, "B": {"Vzz_1e21_V_per_m2": 0.37, "asymmetry": 0.0, "Vzz_axis": "along ⟨100⟩", "isotope": "11B", "quadrupole_coupling_size_MHz": 0.362, "highest_NQR_line_MHz": 0.181}}}, "structure": {"cell": {"a": 10.407}, "sites": [["Mo", "8c", 0.25, 0.25, 0.25], ["Co", "4a", 0, 0, 0], ["Co", "32f", 0.3819, 0.3819, 0.3819], ["Co", "48h", 0, 0.1712, 0.1712], ["B", "24e", 0.2749, 0, 0]], "relaxed_in": "r²SCAN", "starting_structure": "a calculated one from the Materials Project"}, "ground_state": {"method": "r²SCAN", "program": "dft", "energy_above_hull_meV_per_atom": 31, "magnetic_order": "ferromagnetic"}, "notes_on_the_results": {"notes": ["Among the atoms of B, Vzz lies along 3 different directions.", "By Löwdin's projections, B's p orbital along the axis of Vzz holds 0.97 electrons, and the two across it 1.01 each on average. These counts move charge from anions to cations, so they compare only between sites with like neighbours, and to about 0.03 electron. In our tests an imbalance of under 0.2 electron followed the gradient poorly.", "At Co2 and Co3, a coarser mesh of k-points may change the gradient by up to a quarter, or by 0.04 × 10²¹ V/m² where it is small."]}, "run_times": {"this_property": ["r²SCAN single point with electric field gradients, 2 runs (29 atoms, spin-polarised): 58 s (6×6×6 k-mesh) and 65 s (7×7×7 k-mesh) on 16 vCPUs (AMD EPYC).", "r²SCAN single point (29 atoms, 7×7×7 k-mesh, spin-polarised): 1.9 min on 16 vCPUs (Intel Xeon).", "Together these used 64 vCPU-minutes."]}}